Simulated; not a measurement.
{"formula": "Rb3B6O10Cl", "space_group": "R3m", "property": "refractive index and optical absorption", "method": {"name": "r²SCAN by independent particles, moved to HSE06's gap, without excitons, local fields, phonons or spin–orbit coupling", "program": "dft", "known_error": "In our tests on 54 crystals with direct gaps over 1.2 eV, it missed the refractive index measured below the gap by 3% on average, while Abbe numbers were about a quarter too high, and absorption near the edge was often only half the measured."}, "notes": ["The onsets share the error of HSE06's gap. In our tests on 19 crystals other than halides to which it gave over 6 eV, HSE06 missed the measured gap, mostly an edge of absorption, by 0.65 eV on average, and was usually too narrow.", "The remaining notes are on the crystal's structure and ground state.", "The gap in r²SCAN is typically 20 to 30% too narrow, by our tests."], "values": {"refractive_index_at_long_wavelengths": 1.58, "electronic_permittivity": 2.49, "refractive_index_at_589_nm": 1.59, "refractive_index_at_589_nm_by_polarisation": {"across c": 1.6, "along c": 1.57}, "birefringence_at_long_wavelengths": 0.037, "birefringence_at_589_nm": 0.038, "abbe_number": 72, "onset_of_direct_absorption_at_1_per_μm_eV": 6.91, "onset_above_band_gap_eV": 0.05, "onset_of_direct_absorption_at_10_per_μm_eV": 7.95, "direct_absorption_at_589_nm_per_μm": 0, "efficiency_of_an_ideal_solar_cell_0.5_μm_thick_by_direct_absorption_percent": 0.0}, "structure": {"cell": {"a": 10.257, "c": 9.06}, "sites": [["Rb", "9b", 0.156, 0.844, 0], ["B", "9b", 0.1474, 0.8526, 0.5588], ["B", "9b", 0.2461, 0.7539, 0.3442], ["O", "3a", 0, 0, 0.6798], ["O", "9b", 0.2176, 0.7824, 0.4947], ["O", "18c", 0.1045, 0.4373, 0.2643], ["Cl", "3a", 0, 0, 0.2115]], "relaxed_in": "r²SCAN", "starting_structure": "a guess, made by putting other elements into another crystal's structure, and relaxing or resizing it with learned potentials"}, "ground_state": {"method": "r²SCAN", "program": "dft", "energy_above_hull_meV_per_atom": 4, "magnetic_order": "none"}, "notes_on_the_results": {"notes": ["Every transition is moved up by 0.82 eV, which makes the least direct gap 6.86 eV, as in HSE06. That is also its band gap.", "The transition across r²SCAN's least direct gap, at Γ, is allowed: its Kane energy 2|p|²/m is 2.79 eV, as a mean over polarisations (2.9 across c and 2.6 along c). That is summed over the 3 transitions within about 0.03 eV of the lowest.", "The polarisations' onsets lie close together: their spread, from where one reaches 1 per μm to where all do, is 0.03 eV.", "Up to 14 eV, the mean ε₂, smoothed by 0.1 eV, has peaks of 1.8 at 8.6 eV, 2.3 at 10.3 eV and 2.5 at 12.2 eV."]}, "run_times": {"this_property": ["HSE06 single point with band energies (20 atoms, 3×3×3 k-mesh, bands at 4 k-points): 15 s on 16 vCPUs (AMD EPYC).", "r²SCAN single point with independent-particle optics (20 atoms, 80 k-points, 120 bands, k·p interpolation between the k-points): 38 s on 4 vCPUs (Intel Xeon).", "r²SCAN single point with independent-particle optics (20 atoms, 80 k-points, 1 k-point for the optics, 41 empty bands): 19 s on 4 vCPUs (Intel Xeon).", "Together these used 7.8 vCPU-minutes."]}}